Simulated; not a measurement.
{"formula": "AgBSe2", "space_group": "I-42d", "property": "point defect", "of": {"defect": "As on Se's site"}, "method": {"name": "HSE06 supercell at one k-point, with the atoms held where r²SCAN left them after a search in PBEsol, and corrected for its size", "program": "VASP 6.6.1, with our DFT code for the band gap and the permittivities, and pydefect 0.10.1 for the correction"}, "notes": ["Charges from +3 to −1 were calculated, in a supercell of 48 atoms whose images lie 10.2 Å apart. There, at one mean-value k-point, away from Γ, VASP relaxed 15 defect structures with PBEsol, and then, with r²SCAN, the best at each charge that the defect held. A relaxation stops, often at its first step in the second functional, once it is predicted to gain under 4 meV more in the first or 8 meV in the second, and that gain is counted. One that runs out of steps may have up to 50 meV left. The size correction (after Kumagai and Oba) uses a static permittivity of 9.3 to 10.8 by axis.", "Each charge's spin was chosen at a k-point that splits degenerate levels, and in PBEsol unless another came close there, so a higher one may be the true one. Only the nearest neighbours are listed, so longer bonds may be left out.", "The remaining notes are on the crystal's structure and ground state.", "r²SCAN puts Cu's and Ag's filled d levels too high, so such a compound's gap is typically 0.6 to 1.1 eV too narrow, and can close."], "caution": "Some of these results are doubtful; see the notes after them.", "values": {"host_band_gap_eV": 2.62, "stable_charges": [0, -1], "transition_levels": [{"charges": "0/-1", "above_valence_band_eV": 0.96, "below_conduction_band_eV": 1.66}]}, "structure": {"cell": {"a": 5.79, "c": 9.119}, "sites": [["Ag", "4a", 0, 0, 0], ["B", "4b", 0, 0, 0.5], ["Se", "8d", 0.3302, 0.25, 0.125]], "relaxed_in": "r²SCAN", "starting_structure": "a calculated one from the Alexandria database"}, "ground_state": {"method": "r²SCAN", "program": "our DFT code", "energy_above_hull_meV_per_atom": 54, "magnetic_order": "none"}, "notes_on_the_results": {"notes": ["VASP then ran HSE06 on three of the defect's structures and on the perfect cell, with the atoms held. Those are the states that were stable in r²SCAN or might become so, and the hybrid hasn't tested any other charge. The valence-band top is the perfect cell's highest level, moved by r²SCAN's step from its k-point to the true top, and the gap of 2.6 eV is HSE06's by our DFT code.", "A carrier is widely spread in the hybrid. In so small a cell its exchange with itself and the size correction then make its level too deep, so that isn't settled.", "A charge of +1 isn't counted, since its last carriers are probably the band's own, which only so small a cell holds near the defect.", "As the Fermi level rises through the gap, the defect's charge seems to go from +1 to 0, then −1. (+1/0) isn't settled, and came out 0.04 eV above the valence-band top and 2.58 eV below the conduction-band bottom. (0/−1) lies 0.96 eV above the valence-band top and 1.66 eV below the conduction-band bottom.", "Counting from the valence-band top, the study from r²SCAN's energies, in the same gap, has (0/−1) at 0.95 eV.", "At a charge of −1, it has 2 B at 2.06 Å and 2 Ag at 2.53 Å, where Se had 2 B at 2.09 Å and 2 Ag at 2.66 Å. At a charge of 0, with one unpaired electron and 39% of the atoms' spin on one As, it has 2 B at 2.08 Å and 2 Ag at 2.53 Å, where Se had 2 B at 2.09 Å and 2 Ag at 2.66 Å. At a charge of +1, with two unpaired electrons, it has 2 B at 2.10 Å and 2 Ag at 2.54 Å, where Se had 2 B at 2.09 Å and 2 Ag at 2.66 Å.", "At a charge of +1 a carrier has a wide orbital, which in so small a cell gains up to 0.14 eV too much by exchange with itself, so it may be bound that much less.", "HSE06 often makes so wide a gap too narrow, by a few tenths of an eV or, in the widest, by over 2 eV, so levels may lie further from one edge or both than is given, and one just inside the true gap may be missed."], "on_the_method": {"known_error": "Only two deep acceptors' levels were checked, which were 0.06 and 0.13 eV deeper than measured."}}, "run_times": {"this_property": ["Our DFT code, r²SCAN single point (8 atoms, 75 k-points): 8 s on 4 vCPUs (Intel Xeon Platinum 8488C).", "Our DFT code, HSE06 single point with band energies (8 atoms, 75 k-points, bands at 5 k-points): 72 s on 16 vCPUs (Intel Xeon).", "Our DFT code, r²SCAN single point with band energies (8 atoms, 5×5×5 k-mesh, bands at 4 k-points): 7 s on 4 vCPUs (Intel Xeon).", "Our DFT code, r²SCAN DFPT Γ-point phonons, permittivity and Born charges with their ground state (8 atoms, 5×5×5 k-mesh, further k-points of its own for the field's response): 32 s on 16 vCPUs (AMD EPYC).", "pydefect, finite-size charge corrections, 16 runs: 2 to 3 s each on 4 vCPUs (AMD EPYC), summing to 39 s.", "Its runs, timed or not, include those on the perfect crystal, and the semilocal search for the defect's structures."]}}